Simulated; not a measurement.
{"formula": "K2Al2O(PO4)2", "space_group": "P-1", "property": "band gap", "method": {"name": "HSE06, without phonons or spin–orbit coupling, but for the values that name the coupling", "program": "dft"}, "notes": ["Coordinates of k are in the reciprocal axes of the conventional cell."], "values": {"band_gap_eV": 6.65, "gap_type": "indirect", "valence_top_at": "zone-boundary point k = (−0.5, 0.5, 0.5)", "conduction_bottom_at": "Γ", "least_direct_gap_eV": 6.89, "least_direct_gap_at": "Γ", "band_gap_with_spin_orbit_eV": 6.65}, "structure": {"cell": {"a": 4.827, "b": 7.175, "c": 7.315, "alpha": 99, "beta": 105.49, "gamma": 109.92}, "sites": [["K", "2i", 0.1816, 0.8234, 0.6424], ["Al", "2i", 0.1672, 0.2398, 0.9764], ["P", "2i", 0.3702, 0.6645, 0.2441], ["O", "1a", 0, 0, 0], ["O", "2i", 0.0603, 0.6967, 0.2158], ["O", "2i", 0.28, 0.4285, 0.1994], ["O", "2i", 0.401, 0.2188, 0.5533], ["O", "2i", 0.4924, 0.7405, 0.0807]], "relaxed_in": "r²SCAN", "starting_structure": "a calculated one from the Open Quantum Materials Database"}, "ground_state": {"method": "r²SCAN", "program": "dft", "energy_above_hull_meV_per_atom": 18, "band_gap_eV": 5.57, "magnetic_order": "none"}, "notes_on_the_results": {"notes": ["Spin–orbit coupling doesn't change the gap in r²SCAN on this structure, and so is taken not to change HSE06's."], "on_the_method": {"known_error": "In our tests on 19 crystals other than halides to which it gave over 6 eV, HSE06 missed the measured gap, mostly an edge of absorption, by 0.65 eV on average, and was usually too narrow."}}, "run_times": {"this_property": ["HSE06 single point with band energies (15 atoms, 24 k-points, bands at 4 k-points): 12 s on 16 vCPUs (Intel Xeon).", "r²SCAN+SOC single point with band energies (15 atoms, 60 k-points, with a search for the band edges over many further k-points): 10 s on 16 vCPUs (AMD EPYC).", "Together these used 5.9 vCPU-minutes.", "Of these, the runs added for a study of the band edges with spin–orbit coupling (methods run: r²SCAN+SOC) used 2.7 vCPU-minutes.", "A calculation may also rest on runs that weren't added for it."]}}